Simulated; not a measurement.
{"formula": "La3Mg2Ge4", "space_group": "C2/m", "property": "Bader charges", "method": {"name": "r²SCAN, with Bader's analysis of the density", "program": "our DFT code", "known_error": "In our tests on over 100 crystals, our DFT code's and VASP's mean charges of an element differed by 0.01 e in the median, and by about 0.3 e at most, in perchlorates, where our DFT code's match a calculation with all the electrons."}, "notes": ["Sites are numbered by element in the order of the structure's list, and are given only where an element's atoms differ by 0.05 e or more.", "A Bader charge is not an oxidation state: in a salt it's usually smaller, and in an alloy it also counts how the atoms share the space.", "Our own script averages the atoms' charges, and gives any maximum of the density on a bond between two like atoms of a non-metal or metalloid to those atoms.", "Electrons between the atoms, as in an electride, count as an atom's unless the density has a maximum there."], "values": {"mean_charges_e": {"La": 1.38, "Mg": 1.5, "Ge": -1.79}, "charges_of_unlike_sites_e": {"La1": 1.47, "La2": 1.33, "Ge1": -2.3, "Ge2": -1.28}, "mean_basin_volumes_Å3": {"La": 24.6, "Mg": 6.9, "Ge": 33.4}}, "structure": {"cell": {"a": 12.251, "b": 4.346, "c": 8.989, "beta": 112.48}, "sites": [["La", "2a", 0, 0, 0], ["La", "4i", 0.3888, 0, 0.3126], ["Mg", "4i", 0.3066, 0, 0.6497], ["Ge", "4i", 0.0891, 0, 0.3874], ["Ge", "4i", 0.28, 0, 0.9431]], "relaxed_in": "r²SCAN", "starting_structure": "a calculated one from the Alexandria database"}, "ground_state": {"method": "r²SCAN", "program": "our DFT code", "energy_above_hull_meV_per_atom": 38, "magnetic_order": "none"}, "run_times": {"this_property": ["Our DFT code, r²SCAN single point with Bader charges (9 atoms, 480 k-points): 24 s on 16 vCPUs (AMD EPYC)."]}}